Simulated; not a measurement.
{"formula": "Co4ZnGe2", "space_group": "R-3m", "property": "magnetocrystalline anisotropy and orbital moments", "method": {"name": "r²SCAN with spin–orbit coupling, in the projected form, by second variation, summed by tetrahedra, without the spins' canting", "program": "dft", "known_error": "On 20 ferromagnetic metals in our tests, given their measured structures and orders, it had the measured easy direction for 16 and the anisotropy constant within a factor of two for 10, but another order can reverse its sign. r²SCAN has no unique form for spins that can tilt. On 60 random magnets with small cells, in the DFT code but with smearing, older PAW data and coarser k-meshes, the spin–orbit part in its multicollinear form, which we trust less, differed from the projected form's by a median of 21%, and had the other sign for 6."}, "notes": ["In the calculated order, spins are opposed in 1/3 of the Co1–Co1 pairs at 2.76 Å and in 2/3 of the Co1–Co2 pairs at 2.77 Å. An element's sites are numbered as they come in the structure. The real crystal's pattern can be another.", "The anisotropy is for 0 K, and includes the dipolar energy. We haven't tested the orbital moments against measurements.", "The remaining notes are on the crystal's structure and ground state.", "r²SCAN puts the magnetic metals Cr, Fe and Co too low in energy beside many of their compounds, so one that has been made can seem unstable, most of all where that element is among its competing phases."], "caution": "The crystal's structure or ground state is in some doubt; see the notes after the results.", "values": {"anisotropy_constant_MJ_per_m3": 0.014, "anisotropy_energy_meV_per_magnetic_atom": 0.0019, "easy_axis": "a", "hard_axis": "[0.50 1 0.07]", "direction_is_clear_of_the_k_point_error": false, "orbital_moments_μB": {"spins along a": {"Co1": 0.032, "Co2": 0.037}, "spins along [0.50 1 −0.45]": {"Co1": 0.04, "Co2": 0.031}}}, "structure": {"cell": {"a": 3.919, "c": 19.288}, "sites": [["Co", "6c", 0, 0, 0.1258], ["Co", "6c", 0, 0, 0.3767], ["Zn", "3a", 0, 0, 0], ["Ge", "6c", 0, 0, 0.2456]], "relaxed_in": "r²SCAN", "starting_structure": "a calculated one from the Alexandria database"}, "ground_state": {"method": "r²SCAN", "program": "dft", "energy_above_hull_meV_per_atom": 177, "magnetic_order": "antiferromagnetic"}, "notes_on_the_results": {"notes": ["Spin–orbit coupling is added to the collinear state by second variation. In r²SCAN the spin moments within atomic spheres are Co1 ±0.64, Co2 ±0.71 μB.", "The easiest direction comes out as a. Spins along [0.50 1 −0.45] cost 0.0019 meV per magnetic atom more, and along [0.50 1 0.07], the hardest, 0.0501. The barrier between the first two is K = 0.0144 MJ/m³, to within about 0.0097 from the k-points and how they are summed. K is too near its error, so which direction is easier isn't settled. The order has less symmetry than the crystal, and this is for the domain whose spins are reversed by the shortest step along [110] and kept by that along a.", "In meV per magnetic atom, the energy along [0.50 1 −0.45] less that along a is made of +0.0021 from spin–orbit coupling in second variation with smearing, −0.0001 from removing the smearing and −0.0001 from the dipolar fields between the atoms (without a sample's shape). Half the change in each element's spin–orbit energy is Co +0.0020, Zn −0.0001, Ge +0.0002. That splits what two elements cause together equally between them, and would add up to the first part if second order were exact.", "Orbital moments are means over a site's atoms, projected on orthogonalised (Löwdin) atomic orbitals, in second variation, and positive where parallel to the atom's spin.", "The dipolar part is summed over the spin density of the run without spin–orbit coupling. It leaves out each atom's field on itself, taking an atom to be all the points that lie nearest to it.", "In its projected form, r²SCAN sees the spin density only along the direction that is being tested, so a tilt of the spins away from that direction has no exchange field. Symmetry lets the spins cant when they lie along some of these directions. The projected form leaves out the energy of that canting, which can exceed the whole anisotropy, and reverse its sign.", "The finest k-mesh has 2,016 points. The directions' energies are summed on it by tetrahedra, which have no smearing but converge more slowly with the k-mesh. The density, the spin and orbital moments and the elements' shares have a Gaussian smearing of 0.1 eV. The PAW data and the cutoff, of 561 eV, are the defaults of the DFT code.", "The remaining notes are on the crystal's structure and ground state.", "DFT often gives a metal weak moments that the real one lacks, so this one's may not be real."]}, "run_times": {"this_property": ["r²SCAN single point (14 atoms, 252 k-points, spin-polarised): 31 s on 8 vCPUs (Intel Xeon).", "NumPy and SciPy, dipolar sum over the spin density: 5 s on 8 vCPUs (Intel Xeon).", "r²SCAN single point with force-theorem magnetic anisotropy, continued from the converged state (14 atoms, 252 k-points, 2,016-point k-mesh for the non-self-consistent bands, spin-polarised): 8.8 min on 8 vCPUs (Intel Xeon).", "Together these used 75 vCPU-minutes."]}}